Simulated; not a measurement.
{"material": "amorphous SiO₂/largely crystalline HfO₂ with an oxide layer of 50% V and 50% Y", "family": "dipole layers between amorphous silica and largely crystalline hafnia", "design": {"dopant": "V", "codopant": "Y", "share": 50}, "added_cations_1e14_per_cm2": {"V": 3.63, "Y": 3.63}, "method": "Learned potentials made this structure. NEP89 quenched the two films, and PET-MAD relaxed them, and then, with every mass set to 25 u, melted the middle of the stack at 5000 K, held it at 3200 K for 4.5 ps, cooled it to 1400 K in 9 ps and then to 100 K, and relaxed it. r²SCAN at 500 eV (PAW, Γ point, dipole correction) then relaxed it for up to 12 steps, towards 0.12 eV/Å. Atoms tagged 0 stayed where the potentials put them, and those tagged 2 moved as one body. The undoped stacks' and crystalline oxides' values were calculated beforehand in the DFT code, with the same PAW files. A threshold shift is the vacuum step of a blank, which is the same stack with a layer of HfO₂, less this stack's.", "check_against_measurements": "This method missed its check: for six elements, differences between mean shifts were 0.32 V off, where 0.25 was allowed and predicting no change gives 0.44. That supports a large change's direction, and not its size. The other quantities are unchecked. No measured shift was compared for V. Measured with Y alone, in other stacks: −0.14 V for 0.1 nm of its oxide, and −0.22 V for 0.7 nm (Zheng et al., IEEE Transactions on Electron Devices, 2022).", "limits": "There is no silicon channel, gate metal or fixed charge, and the layer was put at the interface by hand. The potentials have no explicit long-range electrostatics. PET-MAD's energies favour large dipoles more than r²SCAN's do, so it probably exaggerates differences between layers. The slab's free faces can set its gap. The melt's height is fixed by an assumed volume for each oxide, which the added thickness mostly repeats.", "note": "This is one small glass. Its step scatters from glass to glass by 0.6 to 1.2 V, depending on the layer, so only the mean of many is a prediction. A state's shares are as the DFT code divides it among the atoms, and another division would give other shares.", "zero_of_the_shifts": "The blank only adds HfO₂ to HfO₂, which should shift nothing, yet its vacuum step lies 0.26 ± 0.05 V from that of the stack with no layer, for an unknown cause. So the zero of these shifts is unsure by about that much, and those from the blank were mostly more negative than the measured ones. This layer's mean shift is negative from the blank and positive from the stack with no layer, so the calculation doesn't show which way it moves a threshold.", "threshold_shift_of_all_cells_V": {"mean": -0.261, "standard_error": 0.068, "cells": 127, "mean_from_the_stack_with_no_layer": 0.007}, "r2SCAN": {"vacuum_step_hafnia_less_silica_eV": -0.777, "slab_gap_eV": 2.066, "highest_filled_state_shares": {"Si": 0.0, "O": 0.96, "Hf": 0.04, "V": 0.0, "Y": 0.0}, "lowest_empty_state_shares": {"Si": 0.0, "O": 0.26, "Hf": 0.02, "V": 0.72, "Y": 0.01}, "threshold_shift_V": -0.642, "largest_force_left_eV_per_angstrom": 0.096, "dopants": {"V": {"effective_coordination_number": 4.02, "oxygen_bond_angstrom": 1.732, "share_of_its_oxygens_on_Si": 0.06, "share_of_its_oxygens_on_Hf": 0.76}, "Y": {"effective_coordination_number": 5.69, "oxygen_bond_angstrom": 2.273, "share_of_its_oxygens_on_Si": 0.13, "share_of_its_oxygens_on_Hf": 0.78}}, "Si_O_Si_bridges": 46, "oxygens_on_one_Si": 4, "O_O_bonds": 0}, "structure_from_the_learned_potentials": {"cell_angstrom": [10.5, 10.5, 30.0], "elements": "Si O O Si Si Si Si O O Si Si O Si O O O O O O Si O O Si O O O O Si O Si O Si O O O O O O Si O O O Si O Si O Si Si O Si O Si Si O O Si O O O O O O O Si O Si O O O O O O O O O Hf Hf Hf O O O Hf O Hf O Hf O Hf Hf Hf O O O Hf O O Hf Hf O O Hf Hf O O O Hf O O Hf O O Hf O O O O O Hf Hf O O Hf O O Hf O O Hf Hf O O O O O O O O O O O Hf O O O O V O Y O O Y O O Y V O O Y O V O O V O O O O O", "tags": "000110000011010101110110011001011111011101001111100011011110010010101010121212222212222122112112112121211122111211212122112212222111211211211122111111111111111111111111", "positions_angstrom": [[0.76, 0.581, 6.102], [4.452, 4.374, 8.268], [8.65, 3.185, 6.992], [3.706, 3.399, 12.387], [10.014, 5.39, 10.393], [4.683, 7.5, 6.802], [5.706, 1.906, 6.195], [0.191, 9.733, 6.809], [2.17, 0.05, 5.45], [8.631, 1.666, 6.402], [6.177, 6.984, 10.766], [4.538, 7.116, 10.63], [9.533, 9.768, 7.952], [10.35, 4.019, 13.621], [4.379, 6.017, 6.189], [0.719, 4.711, 11.196], [1.183, 1.844, 7.028], [1.953, 0.436, 11.806], [8.814, 5.523, 11.462], [8.273, 1.635, 12.102], [5.341, 3.475, 5.93], [5.84, 10.231, 9.519], [7.615, 4.662, 12.098], [3.704, 10.429, 7.705], [3.813, 7.754, 8.158], [7.502, 9.12, 15.689], [10.343, 6.937, 9.948], [9.352, 4.511, 7.595], [2.787, 3.875, 6.292], [1.12, 4.564, 12.768], [4.206, 8.718, 5.812], [8.992, 3.439, 14.236], [10.372, 9.59, 9.329], [0.267, 10.428, 13.878], [1.728, 0.384, 16.168], [7.743, 3.108, 11.515], [7.197, 1.58, 5.652], [6.658, 8.431, 11.347], [3.238, 4.319, 9.386], [6.36, 5.673, 11.742], [8.646, 0.603, 7.645], [3.807, 3.928, 10.829], [1.56, 3.396, 7.239], [2.054, 3.38, 8.784], [3.272, 7.264, 9.586], [2.147, 3.317, 12.813], [0.494, 8.402, 10.261], [3.526, 0.709, 11.484], [2.121, 8.277, 10.096], [7.62, 7.162, 7.95], [9.89, 1.242, 5.409], [4.726, 0.668, 8.735], [6.08, 9.936, 11.118], [4.173, 1.858, 12.414], [8.622, 8.436, 7.948], [0.421, 0.025, 12.256], [7.014, 6.749, 9.403], [3.748, 1.189, 9.926], [4.52, 4.355, 13.364], [9.582, 4.357, 9.191], [0.354, 4.46, 6.96], [10.361, 8.808, 16.514], [4.675, 0.869, 5.475], [4.265, 4.461, 6.644], [9.748, 1.03, 11.653], [3.661, 10.243, 6.08], [2.605, 5.813, 9.438], [8.454, 5.859, 7.366], [0.201, 8.991, 11.743], [5.608, 1.663, 7.812], [7.786, 4.498, 13.731], [6.298, 7.531, 7.064], [2.311, 6.67, 18.457], [6.514, 1.578, 24.588], [7.327, 6.902, 18.769], [5.076, 1.577, 23.063], [3.688, 0.362, 17.153], [10.332, 5.073, 23.058], [6.189, 10.326, 22.776], [8.959, 5.072, 24.527], [3.663, 6.833, 22.583], [10.326, 1.577, 23.06], [2.329, 0.282, 18.746], [5.074, 8.579, 23.068], [3.661, 10.33, 22.58], [7.662, 10.326, 24.161], [8.921, 3.317, 22.575], [3.35, 6.826, 20.55], [7.664, 6.825, 24.161], [7.665, 3.322, 24.159], [7.785, 1.522, 19.781], [6.428, 2.841, 16.035], [3.703, 8.582, 24.54], [7.458, 4.631, 16.457], [7.519, 5.057, 20.621], [8.915, 6.827, 22.576], [3.56, 10.408, 20.491], [8.779, 10.264, 20.41], [1.262, 8.578, 24.588], [10.026, 5.149, 20.806], [2.412, 6.827, 24.165], [8.659, 3.315, 20.358], [6.198, 3.326, 22.767], [2.314, 5.118, 20.646], [10.052, 8.541, 20.87], [3.472, 3.266, 20.484], [0.948, 3.325, 22.768], [6.52, 5.073, 24.588], [0.881, 1.637, 19.444], [2.113, 3.188, 18.923], [10.187, 10.484, 18.967], [2.414, 3.325, 24.162], [10.002, 1.59, 20.997], [4.861, 8.592, 20.963], [0.941, 6.827, 22.775], [5.468, 1.438, 17.748], [0.939, 10.328, 22.774], [8.756, 6.874, 20.441], [2.41, 10.328, 24.164], [8.955, 8.577, 24.531], [4.847, 10.192, 15.608], [6.069, 8.548, 19.261], [3.705, 1.578, 24.537], [3.67, 3.324, 22.579], [6.032, 5.154, 19.24], [6.19, 6.828, 22.777], [1.268, 5.074, 24.588], [10.326, 8.578, 23.06], [5.081, 5.074, 23.064], [7.674, 9.626, 18.346], [7.518, 8.618, 20.705], [2.233, 1.562, 20.916], [8.911, 10.328, 22.574], [3.405, 6.383, 15.936], [4.743, 1.564, 20.931], [6.515, 8.576, 24.591], [4.781, 3.545, 18.925], [4.666, 9.918, 18.786], [1.262, 1.58, 24.589], [7.6, 3.906, 18.342], [8.571, 7.99, 17.188], [4.836, 5.106, 20.936], [3.708, 5.076, 24.533], [8.955, 1.572, 24.534], [5.413, 7.842, 14.208], [3.621, 7.234, 17.324], [1.842, 5.906, 13.265], [0.848, 4.99, 19.038], [5.444, 7.953, 17.01], [9.546, 0.841, 16.253], [1.028, 8.73, 18.714], [8.999, 3.485, 15.836], [9.906, 7.065, 18.639], [3.868, 6.282, 13.75], [5.018, 3.021, 17.12], [10.037, 3.149, 18.915], [2.92, 8.75, 17.09], [7.734, 1.414, 17.545], [8.527, 1.978, 13.68], [0.224, 10.357, 15.654], [5.534, 4.927, 17.084], [8.201, 6.42, 16.146], [5.84, 8.796, 15.516], [4.718, 6.847, 19.0], [4.563, 9.97, 11.752], [7.131, 0.516, 11.762], [2.366, 8.591, 20.428], [3.589, 2.429, 16.491]]}, "structure_after_r2SCAN": {"cell_angstrom": [10.5, 10.5, 30.0], "elements": "Si O O Si Si Si Si O O Si Si O Si O O O O O O Si O O Si O O O O Si O Si O Si O O O O O O Si O O O Si O Si O Si Si O Si O Si Si O O Si O O O O O O O Si O Si O O O O O O O O O Hf Hf Hf O O O Hf O Hf O Hf O Hf Hf Hf O O O Hf O O Hf Hf O O Hf Hf O O O Hf O O Hf O O Hf O O O O O Hf Hf O O Hf O O Hf O O Hf Hf O O O O O O O O O O O Hf O O O O V O Y O O Y O O Y V O O Y O V O O V O O O O O", "tags": "000110000011010101110110011001011111011101001111100011011110010010101010121212222212222122112112112121211122111211212122112212222111211211211122111111111111111111111111", "positions_angstrom": [[0.76, 0.581, 6.102], [4.452, 4.374, 8.268], [8.65, 3.185, 6.992], [3.673, 3.466, 12.403], [10.006, 5.402, 10.386], [4.683, 7.5, 6.802], [5.706, 1.906, 6.195], [0.191, 9.733, 6.809], [2.17, 0.05, 5.45], [8.631, 1.666, 6.402], [6.153, 7.027, 10.753], [4.522, 7.152, 10.608], [9.533, 9.768, 7.952], [10.294, 4.035, 13.627], [4.379, 6.017, 6.189], [0.692, 4.705, 11.197], [1.183, 1.844, 7.028], [1.922, 0.518, 11.735], [8.798, 5.551, 11.441], [8.227, 1.689, 12.043], [5.341, 3.475, 5.93], [5.818, 10.206, 9.501], [7.577, 4.707, 12.049], [3.704, 10.429, 7.705], [3.813, 7.754, 8.158], [7.279, 9.344, 15.397], [10.343, 6.949, 9.946], [9.352, 4.511, 7.595], [2.787, 3.875, 6.292], [1.065, 4.582, 12.777], [4.206, 8.718, 5.812], [8.915, 3.483, 14.218], [10.373, 9.605, 9.321], [0.194, 10.55, 13.768], [1.473, 0.863, 16.042], [7.689, 3.16, 11.463], [7.197, 1.58, 5.652], [6.633, 8.464, 11.35], [3.232, 4.328, 9.382], [6.334, 5.711, 11.707], [8.646, 0.603, 7.645], [3.78, 3.964, 10.836], [1.56, 3.396, 7.239], [2.054, 3.38, 8.784], [3.258, 7.271, 9.576], [2.115, 3.359, 12.833], [0.491, 8.417, 10.253], [3.51, 0.78, 11.47], [2.113, 8.289, 10.086], [7.62, 7.162, 7.95], [9.89, 1.242, 5.409], [4.726, 0.668, 8.735], [6.048, 9.963, 11.109], [4.14, 1.922, 12.422], [8.622, 8.436, 7.948], [0.385, 0.107, 12.161], [7.011, 6.776, 9.405], [3.771, 1.242, 9.914], [4.459, 4.464, 13.361], [9.582, 4.357, 9.191], [0.354, 4.46, 6.96], [10.212, 9.135, 16.395], [4.675, 0.869, 5.475], [4.265, 4.461, 6.644], [9.7, 1.103, 11.567], [3.661, 10.243, 6.08], [2.59, 5.821, 9.421], [8.454, 5.859, 7.366], [0.196, 9.046, 11.715], [5.608, 1.663, 7.812], [7.736, 4.573, 13.688], [6.298, 7.531, 7.064], [2.057, 7.206, 18.328], [6.311, 2.064, 24.349], [7.097, 7.353, 18.516], [4.873, 2.063, 22.823], [3.464, 0.773, 16.9], [10.128, 5.558, 22.819], [5.985, 10.812, 22.536], [8.756, 5.557, 24.287], [3.459, 7.318, 22.344], [10.123, 2.062, 22.82], [2.131, 0.729, 18.53], [4.87, 9.064, 22.829], [3.457, 10.816, 22.341], [7.458, 10.811, 23.921], [8.717, 3.803, 22.336], [3.15, 7.291, 20.329], [7.461, 7.311, 23.921], [7.461, 3.808, 23.919], [7.576, 1.973, 19.561], [6.255, 3.149, 15.808], [3.499, 9.068, 24.301], [7.306, 4.946, 16.171], [7.309, 5.526, 20.361], [8.711, 7.313, 22.336], [3.367, 10.878, 20.251], [8.573, 10.748, 20.194], [1.059, 9.063, 24.348], [9.814, 5.62, 20.59], [2.208, 7.313, 23.926], [8.455, 3.778, 20.119], [5.994, 3.811, 22.528], [2.112, 5.584, 20.428], [9.865, 9.033, 20.615], [3.276, 3.74, 20.241], [0.744, 3.81, 22.528], [6.316, 5.559, 24.349], [0.694, 2.118, 19.206], [1.918, 3.664, 18.685], [9.952, 10.993, 18.721], [2.21, 3.811, 23.922], [9.803, 2.074, 20.758], [4.684, 9.06, 20.717], [0.737, 7.313, 22.535], [5.243, 1.851, 17.566], [0.735, 10.814, 22.535], [8.525, 7.323, 20.217], [2.206, 10.814, 23.925], [8.751, 9.063, 24.291], [4.651, 10.572, 15.378], [5.868, 9.012, 19.002], [3.501, 2.063, 24.297], [3.466, 3.809, 22.34], [5.839, 5.6, 18.957], [5.986, 7.314, 22.538], [1.064, 5.56, 24.348], [10.122, 9.064, 22.821], [4.877, 5.56, 22.824], [7.451, 10.045, 18.045], [7.325, 9.094, 20.448], [2.031, 2.042, 20.681], [8.707, 10.814, 22.334], [3.101, 6.682, 15.892], [4.548, 2.045, 20.67], [6.311, 9.062, 24.351], [4.558, 4.032, 18.635], [4.432, 10.328, 18.522], [1.058, 2.066, 24.35], [7.379, 4.321, 18.113], [8.364, 8.345, 16.952], [4.649, 5.58, 20.674], [3.505, 5.562, 24.293], [8.751, 2.058, 24.294], [5.107, 8.099, 14.029], [3.363, 7.693, 17.164], [1.739, 5.947, 13.263], [0.641, 5.464, 18.827], [5.195, 8.348, 16.768], [9.258, 1.055, 15.991], [0.754, 9.188, 18.628], [8.827, 3.608, 15.811], [9.672, 7.495, 18.464], [3.727, 6.374, 13.805], [4.84, 3.4, 16.878], [9.838, 3.63, 18.697], [2.694, 9.187, 16.799], [7.56, 1.821, 17.318], [8.452, 2.044, 13.62], [0.046, 10.654, 15.521], [5.403, 5.313, 16.737], [8.137, 6.711, 15.955], [5.597, 9.134, 15.263], [4.492, 7.288, 18.748], [4.537, 10.033, 11.741], [7.094, 0.563, 11.718], [2.18, 9.081, 20.257], [3.418, 2.834, 16.206]]}, "run_times": ["melt and quench of 2 cells with the learned potential PET-MAD, 64 runs (168 atoms): 2,280 to 5,525 s each on 4 vCPUs (AMD EPYC, Intel Xeon).", "r²SCAN relaxation, 128 runs (168 atoms): 89 to 735 s each on 16 vCPUs (AMD EPYC, Intel Xeon).", "HSE06 single point, 4 runs (168 atoms): 454 to 712 s each on 16 vCPUs (AMD EPYC)."]}